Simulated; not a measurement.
{"formula": "Tl2TeI6", "space_group": "P2_1/c", "property": "the gap in a hybrid whose share of exact exchange follows the crystal's screening", "method": {"name": "a dielectric-dependent hybrid, starting from the crystal as relaxed in r²SCAN+rVV10", "program": "dft", "run_in": "DD-r²SCANH with spin–orbit coupling", "in_general": "DD-r²SCANH is r²SCAN with a share 1/ε∞ of exact exchange at every range. Elements beyond Ni bring spin–orbit coupling, except beside some lanthanides. Zero-point motion, narrowing wide gaps by up to 1 eV, is omitted. Allowing for both, over 39 solids (Riemelmoser et al., 2026, Nat. Commun. 17, 8323) its mean error was 0.1 eV for gaps under 4.5 eV and 0.4 above. HSE06 rivals it only below 2 eV. The DFT code gives the permittivity and the levels, and our own scripts find the band edges among them.", "caveats": ["This hybrid has no fitted number, but its authors chose r²SCAN as its base by agreement with measured band gaps, and this crystal may have been among those compared."]}, "values": {"band_gap_by_DD-r²SCANH_in_eV": 2.11, "excess_of_the_least_direct_gap_over_the_band_gap_by_DD-r²SCANH_in_eV": 0.07, "electronic_permittivity_by_r²SCAN": 6.77}, "structure": {"cell": {"a": 7.682, "b": 8.34, "c": 13.541, "beta": 123.75}, "sites": [["Tl", "4e", 0.2903, 0.096, 0.753], ["Te", "2a", 0, 0, 0], ["I", "4e", 0.1619, 0.0061, 0.2553], ["I", "4e", 0.2266, 0.6947, 0.0394], ["I", "4e", 0.3616, 0.1917, 0.0443]], "relaxed_in": "r²SCAN+rVV10", "starting_structure": "a measured one from the Crystallography Open Database"}, "notes_on_the_results": {"notes": ["The DFT code calculated the crystal as relaxed in r²SCAN+rVV10, with no atom moved, in the dielectric-dependent hybrid DD-r²SCANH, which here is r²SCAN with 14.8% exact exchange at every range.", "That share is the inverse of the electronic permittivity, which by perturbation theory in r²SCAN is 6.77, the mean of the principal values 6.68, 6.78 and 6.87.", "Band gap in DD-r²SCANH, with spin–orbit coupling: 2.11 eV, indirect, from a point near k = (0.06, 0.17, −0.25) to the zone-boundary point k = (0.5, 0, 0). The least direct gap is 2.18 eV, at the zone-boundary point k = (0.5, 0, 0). Without the coupling the band gap is 2.34 eV. The change that the coupling makes was found on a coarser k-mesh. Here k is in the reciprocal axes of the conventional cell."]}, "run_times": {"this_calculation": ["r²SCAN DFPT permittivity and Born charges with their ground state (18 atoms, 24 k-points, further k-points of its own for the field's response): 72 s on 16 vCPUs (Intel Xeon).", "r²SCAN-based global hybrid single point with band energies (18 atoms, 18 k-points, bands at 8 k-points): 2.8 min on 32 vCPUs (AMD EPYC).", "r²SCAN-based global hybrid single point with band energies (18 atoms, 6 k-points, bands at 8 k-points): 5.8 min on 16 vCPUs (Intel Xeon).", "r²SCAN+SOC single point with band energies (18 atoms, 12 k-points, with a search for the band edges over many further k-points): 70 s on 16 vCPUs (Intel Xeon).", "r²SCAN-based global hybrid+SOC single point with band energies (18 atoms, 6 k-points, bands at 3 k-points): 8.9 min on 32 vCPUs (AMD EPYC).", "Together these used 8.4 vCPU-hours."]}}